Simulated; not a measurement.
{"material": "amorphous Ge₃₄Sb₃₄Se₃₂", "family": "selector and phase-change alloys", "design": {"base": "Se", "second": "Ge", "second_percent": 34, "third": "Sb", "third_percent": 34, "fourth": null, "fourth_percent": 0}, "nominal_atomic_percent": {"Ge": 34.0, "Sb": 34.0, "Se": 32.0}, "method": "One cell of this glass, which learned potentials quenched from the melt and DFT then relaxed. One cell's values scatter about the glass's. The melts were cooled under a load, which was chosen to bring six trial glasses near their measured densities. So fast a quench leaves more disorder than a real glass has, and the composition may really crystallise or unmix. VASP then calculated the cells in r²SCAN+rVV10 at one k-point, without spin. A cell counts as relaxed if no force is over 0.15 eV/Å. A learned potential proposes how the ions follow a strain or a field, and directions in which it slides are pinned. That can leave one cell's modulus a fifth too high. The moduli are Voigt's averages, an upper bound. Neighbours are counted within 0.4 Å of the sum of their covalent radii but not across four-membered rings, and their means are over the atoms. The mean bond length averages each kind of bond's median. The formation energy is from the elements' crystals and molecules, whose runs had their own cutoff and k-meshes, with no correction. The electrons' responses are plain r²SCAN's. The spectrum is of independent electrons on a finer mesh, with the empty bands raised by HSE06's shift. Tauc's line is fitted where α is 100,000 to 400,000 per cm. The index is at 1550 nm, from that spectrum alone. The index leaves out the defects' absorption, below the Tauc gap or under 0.25 eV in r²SCAN. A nearly gapless cell's index can be a fifth from the others'.", "check_against_measurements": {"summary": "Against measurements on chalcogenide films and glasses, this method's mean error, and its root-mean-square error in a change, were: density 3% low and 4% (32 cases, and 1 with no value); Young's modulus 14% low and 20% (32 cases); index 7% high and 11% (18 cases); dielectric constant κ 4% high and 24% (8 cases, and 2 with no value); Tauc gap 22% low and 29% (27 cases). Over amorphous materials of all sorts, they were 1% high and 2% for 50 bond lengths, and 1% high and 13% for 53 coordination numbers. Between like materials the Tauc gap did no better than predicting no change. There were too few cases to judge dielectric constant κ. No formation energy or thermal conductivity was compared.", "properties": {"density": {"bar": "met", "least_change_taken_as_resolved": "10%"}, "Young's modulus": {"bar": "missed, with an error in a change of 20%, against a bar of 13% and 44% for predicting no change", "least_change_taken_as_resolved": "22%"}, "refractive index": {"bar": "missed, with an error in a change of 11%, against a bar of 3.5% and 22% for predicting no change", "least_change_taken_as_resolved": "13%"}, "mean bond length": {"bar": "missed, with an error in a change of 2.7% among films, against a bar of 2% and 22% for predicting no change", "least_change_taken_as_resolved": "4%"}, "mean coordination number": {"bar": "missed, with an error in a change of 13% (15% among films), against a bar of 10% and 69% for predicting no change", "least_change_taken_as_resolved": "17%"}}, "failed": {"Tauc gap, between like materials": "an error in a change of 29%, against a bar of 9% and 24% for predicting no change"}}, "atoms_in_the_cell": {"Ge": 34, "Sb": 34, "Se": 32}, "density_g_per_cm3": 5.351, "youngs_modulus_gpa": 33.385, "mean_coordination": 3.1, "mean_bond_length_angstrom": 2.615, "formation_energy_ev_per_atom": -0.024, "bulk_modulus_gpa": 25.825, "shear_modulus_gpa": 12.995, "failures": [], "structure_from_the_learned_potential": {"cubic_cell_side_angstrom": 14.145, "positions_angstrom": {"Ge": [[7.244, 13.644, 8.171], [10.348, 12.336, 0.382], [10.483, 3.932, 5.711], [6.986, 5.969, 6.072], [13.965, 7.99, 7.787], [11.309, 10.419, 5.953], [8.858, 0.712, 2.827], [12.453, 13.416, 3.372], [0.081, 4.469, 6.485], [12.992, 11.146, 2.573], [7.174, 9.41, 13.044], [6.328, 6.204, 11.34], [13.945, 7.879, 5.279], [4.668, 10.241, 4.377], [5.699, 3.943, 0.858], [4.68, 1.181, 9.273], [9.2, 6.52, 13.646], [13.74, 11.863, 8.974], [9.091, 2.991, 3.808], [12.446, 9.91, 8.127], [10.974, 0.24, 1.7], [9.084, 12.731, 12.317], [12.086, 0.371, 11.56], [9.809, 3.935, 1.659], [1.671, 9.277, 0.419], [0.82, 5.363, 10.593], [3.412, 9.954, 7.941], [12.19, 7.342, 10.912], [1.217, 10.693, 2.404], [10.94, 12.744, 5.209], [6.992, 4.071, 4.468], [3.704, 4.469, 4.492], [7.334, 1.118, 0.881], [4.845, 13.145, 8.127]], "Sb": [[6.528, 10.947, 1.167], [1.922, 2.811, 13.902], [8.048, 3.416, 13.779], [11.954, 8.996, 3.81], [1.584, 11.236, 6.533], [9.343, 12.16, 8.828], [1.756, 13.409, 10.038], [4.806, 12.867, 3.781], [4.234, 11.376, 10.052], [2.394, 7.525, 8.335], [14.129, 8.642, 12.383], [10.623, 9.221, 9.988], [11.89, 2.491, 0.619], [8.51, 7.612, 4.569], [0.566, 0.671, 3.735], [3.669, 5.147, 13.675], [8.758, 9.989, 6.48], [13.568, 6.474, 0.153], [0.734, 12.281, 12.495], [7.282, 4.358, 8.288], [2.355, 7.412, 11.249], [8.338, 12.739, 4.333], [9.093, 7.664, 8.118], [10.577, 0.184, 7.288], [3.786, 3.665, 8.328], [12.918, 5.723, 8.851], [2.377, 13.029, 2.205], [10.843, 6.629, 5.993], [3.199, 13.571, 6.086], [0.172, 3.107, 2.158], [0.302, 1.474, 8.675], [3.395, 12.754, 13.607], [6.832, 9.922, 10.347], [2.117, 9.332, 4.46]], "Se": [[5.074, 1.682, 1.505], [5.983, 5.376, 2.73], [0.362, 5.77, 4.417], [0.02, 4.344, 12.754], [5.951, 8.92, 2.894], [1.838, 7.088, 1.404], [9.057, 11.023, 2.028], [9.896, 0.918, 12.211], [12.327, 10.943, 0.295], [7.004, 13.386, 13.516], [8.397, 5.402, 10.492], [13.237, 13.565, 7.321], [9.494, 8.925, 13.22], [4.628, 6.362, 5.927], [5.009, 4.265, 11.482], [9.626, 3.373, 7.911], [5.266, 2.679, 5.31], [11.32, 5.77, 12.459], [3.603, 0.795, 11.354], [6.104, 7.275, 13.467], [12.39, 2.163, 10.065], [5.445, 9.912, 6.635], [12.598, 2.757, 5.677], [7.892, 0.622, 6.174], [12.017, 12.28, 10.765], [5.561, 7.733, 9.696], [3.773, 10.136, 13.71], [7.017, 1.28, 9.804], [2.16, 3.09, 6.258], [10.139, 6.276, 1.812], [13.759, 0.368, 13.276], [1.962, 3.318, 10.208]]}}, "structure_relaxed_by_dft": {"cubic_cell_side_angstrom": 14.154, "positions_angstrom": {"Ge": [[7.13, 13.682, 8.033], [10.432, 12.308, 0.397], [10.519, 3.772, 5.709], [7.084, 6.018, 5.943], [13.926, 7.892, 7.829], [11.4, 10.487, 6.013], [8.899, 0.659, 2.775], [12.507, 13.412, 3.369], [0.079, 4.339, 6.59], [13.16, 11.132, 2.597], [7.176, 9.483, 13.049], [6.308, 6.247, 11.297], [13.266, 7.448, 5.443], [4.661, 10.233, 4.366], [5.737, 3.936, 0.795], [4.691, 1.323, 9.282], [9.11, 6.562, 13.829], [13.776, 11.866, 9.133], [9.078, 2.905, 3.821], [12.547, 9.891, 8.197], [11.045, 0.241, 1.666], [9.113, 12.619, 12.36], [12.083, 0.31, 11.568], [9.836, 3.915, 1.724], [1.865, 9.454, 0.219], [0.758, 5.369, 10.627], [3.394, 10.0, 7.894], [12.076, 7.269, 11.071], [1.388, 10.608, 2.414], [10.948, 12.784, 5.205], [7.008, 4.063, 4.397], [3.715, 4.496, 4.462], [7.401, 1.119, 0.84], [4.709, 13.251, 8.149]], "Sb": [[6.571, 10.999, 1.213], [1.867, 2.793, 13.706], [8.114, 3.441, 13.761], [11.897, 9.113, 3.803], [1.498, 11.139, 6.432], [9.049, 11.951, 8.673], [1.84, 13.464, 10.126], [4.813, 12.919, 3.884], [4.212, 11.402, 10.03], [2.388, 7.526, 8.298], [14.007, 8.708, 12.289], [10.646, 9.236, 9.982], [11.904, 2.532, 0.596], [8.649, 7.63, 4.283], [0.538, 0.769, 3.774], [3.696, 5.094, 13.596], [8.824, 9.978, 6.418], [13.767, 6.638, 0.274], [0.819, 12.317, 12.594], [7.321, 4.329, 8.192], [2.246, 7.492, 11.198], [8.347, 12.736, 4.305], [9.124, 7.691, 8.15], [10.545, 0.06, 7.403], [3.745, 3.834, 8.401], [12.794, 5.738, 9.014], [2.358, 13.074, 2.381], [10.744, 6.469, 5.972], [3.05, 13.536, 6.077], [0.253, 3.109, 2.064], [0.288, 1.462, 8.7], [3.362, 13.112, 13.783], [6.83, 9.946, 10.29], [2.225, 9.178, 4.493]], "Se": [[5.154, 1.703, 1.485], [5.977, 5.388, 2.664], [0.245, 5.643, 4.461], [14.095, 4.439, 12.806], [5.989, 8.916, 2.872], [1.943, 7.209, 1.32], [9.2, 11.012, 2.077], [9.869, 0.82, 12.164], [12.409, 10.907, 0.322], [7.025, 13.372, 13.539], [8.365, 5.372, 10.413], [13.227, 13.519, 7.412], [9.491, 8.914, 13.203], [4.707, 6.421, 5.827], [5.076, 4.231, 11.47], [9.701, 3.353, 7.951], [5.281, 2.698, 5.244], [11.115, 5.714, 12.606], [3.758, 0.9, 11.438], [5.988, 7.383, 13.39], [12.403, 2.14, 10.111], [5.49, 10.002, 6.648], [12.583, 2.569, 5.7], [7.908, 0.661, 6.101], [11.93, 12.254, 10.78], [5.565, 7.728, 9.592], [4.066, 10.586, 13.783], [7.071, 1.281, 9.715], [2.262, 3.128, 6.306], [10.172, 6.27, 2.046], [13.72, 0.325, 13.342], [1.944, 3.325, 10.268]]}}, "run_times": ["melt and quench on a learned NEP in LAMMPS, and an anneal on PET-MAD-S 1.6, 6 runs (100 atoms): 986 to 1,336 s each on 4 vCPUs (AMD EPYC).", "r²SCAN+rVV10 relaxation in VASP, 6 runs (100 atoms): 479 to 1,868 s each on 16 vCPUs (AMD EPYC).", "r²SCAN response to a field in VASP, with no result, 3 runs: 97 to 355 s each on 16 vCPUs (AMD EPYC, Intel Xeon).", "r²SCAN+rVV10 elastic constants in VASP, 6 runs (100 atoms): 823 to 1,026 s each on 16 vCPUs (AMD EPYC).", "HSE06 levels in VASP, 4 runs (100 atoms): 188 to 356 s each on 16 vCPUs (AMD EPYC, Intel Xeon).", "r²SCAN optical spectrum in VASP, 4 runs (100 atoms): 525 to 742 s each on 16 vCPUs (AMD EPYC).", "r²SCAN response to a field in VASP (100 atoms): 2,309 s on 16 vCPUs (AMD EPYC).", "r²SCAN+rVV10 force constants in VASP (100 atoms): 628 s on 16 vCPUs (AMD EPYC)."]}